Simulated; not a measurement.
{"formula": "GdRuIrSi2", "space_group": "I-4m2", "property": "Bader charges", "method": {"name": "r²SCAN, with Bader's analysis of the density", "program": "our DFT code", "known_error": "In our tests on over 100 crystals, our DFT code's and VASP's mean charges of an element differed by 0.01 e in the median, and by about 0.3 e at most, in perchlorates, where our DFT code's match a calculation with all the electrons."}, "notes": ["A Bader charge is not an oxidation state: in a salt it's usually smaller, and in an alloy it also counts how the atoms share the space.", "Our own script averages the atoms' charges, and gives any maximum of the density on a bond between two like atoms of a non-metal or metalloid to those atoms.", "Electrons between the atoms, as in an electride, count as an atom's unless the density has a maximum there.", "The values leave out spin–orbit coupling.", "The remaining notes are on the crystal's structure and ground state.", "r²SCAN can choose the wrong magnetic order in a metal."], "values": {"mean_charges_e": {"Gd": 1.67, "Ru": -0.95, "Ir": -1.82, "Si": 0.55}, "mean_basin_volumes_Å3": {"Gd": 16.4, "Ru": 18.7, "Ir": 22.3, "Si": 12.9}}, "structure": {"cell": {"a": 4.126, "c": 9.769}, "sites": [["Gd", "2a", 0, 0, 0], ["Ru", "2c", 0, 0.5, 0.25], ["Ir", "2d", 0, 0.5, 0.75], ["Si", "4e", 0, 0, 0.3717]], "relaxed_in": "r²SCAN", "starting_structure": "a calculated one from the Open Quantum Materials Database"}, "ground_state": {"method": "r²SCAN", "program": "our DFT code", "energy_above_hull_meV_per_atom": 0, "magnetic_order": "antiferromagnetic"}, "run_times": {"this_property": ["Our DFT code, r²SCAN single point with Bader charges (10 atoms, 576 k-points, spin-polarised): 78 s on 16 vCPUs (AMD EPYC)."]}}